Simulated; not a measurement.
{"formula": "Mg3Te2Se", "space_group": "Cc", "property": "Raman spectrum", "method": {"name": "harmonic modes at Γ, from force constants by displacements in r²SCAN+rVV10, and Born charges and Raman tensors by perturbation theory in r²SCAN, with Placzek's formula for a powder's areas at 532 nm and 300 K, off resonance", "program": "The DFT code, with our own scripts for the modes, their symmetries and their areas", "known_error": "In our tests on 40 insulators, half of 110 measured Raman lines were met within 1.4%, and nine in ten within 7%; the line of largest area was the one that is measured strongest in 8 of 10 crystals (whose spectra we took from memory), and no efficiency was set against a measured one."}, "notes": ["Strongest means of largest area. Widths aren't calculated, and a narrow line may stand taller.", "Only a few kinds of bond are examined in naming a mode's motion, so it may also stretch others.", "Stability away from Γ wasn't calculated.", "The values leave out spin–orbit coupling.", "The remaining notes are on the crystal's structure and ground state.", "The gap in r²SCAN+rVV10 is typically 20 to 30% too narrow, by our tests.", "With spin–orbit coupling a gap in r²SCAN+rVV10 is usually too narrow, so it needn't be nearer the real one than the gap without."], "caution": "Some of these results are doubtful; see the notes after them.", "values": {"lines_allowed_by_symmetry": 33, "strongest_line_cm-1": 285, "strongest_line_percent_of_area": 43, "strongest_line_efficiency_1e-9_per_cm_per_sr": 65, "total_efficiency_1e-9_per_cm_per_sr": 150, "lines": [{"frequency_cm-1": 43, "symmetry": "A″", "area_percent_of_strongest": null, "kinetic_energy_and_motion": "Te 71%, Mg 17%"}, {"frequency_cm-1": 44, "symmetry": "A′", "area_percent_of_strongest": null, "kinetic_energy_and_motion": "Te 67%, Mg 17%, Se 15%"}, {"frequency_cm-1": 55, "symmetry": "A′", "area_percent_of_strongest": "<1", "kinetic_energy_and_motion": "Te 77%, Mg 17%"}, {"frequency_cm-1": 60, "symmetry": "A″", "area_percent_of_strongest": "<1", "kinetic_energy_and_motion": "Te 65%, Mg 18%, Se 17%"}, {"frequency_cm-1": 66, "symmetry": "A″", "area_percent_of_strongest": 1, "kinetic_energy_and_motion": "Te 62%, Se 21%, Mg 18%"}, {"frequency_cm-1": 70, "symmetry": "A′", "area_percent_of_strongest": 4, "kinetic_energy_and_motion": "Te 50%, Se 31%, Mg 19%"}, {"frequency_cm-1": 84, "symmetry": "A′", "area_percent_of_strongest": 9, "kinetic_energy_and_motion": "Te 71%"}, {"frequency_cm-1": 85, "symmetry": "A″", "area_percent_of_strongest": 9, "kinetic_energy_and_motion": "Te 66%, Se 18%, Mg 17%"}, {"frequency_cm-1": 89, "symmetry": "A″", "area_percent_of_strongest": 4, "kinetic_energy_and_motion": "Te 66%, Se 17%, Mg 16%"}, {"frequency_cm-1": 93, "symmetry": "A′", "area_percent_of_strongest": 4, "kinetic_energy_and_motion": "Te 48%, Se 34%, Mg 18%"}, {"frequency_cm-1": 126, "symmetry": "A″", "area_percent_of_strongest": 2, "kinetic_energy_and_motion": "Te 65%, Se 31%"}, {"frequency_cm-1": 129, "symmetry": "A″", "area_percent_of_strongest": 2, "kinetic_energy_and_motion": "Te 53%, Se 43%"}, {"frequency_cm-1": 132, "symmetry": "A′", "area_percent_of_strongest": 2, "kinetic_energy_and_motion": "Se 48%, Te 48%"}, {"frequency_cm-1": 134, "symmetry": "A′", "area_percent_of_strongest": 15, "kinetic_energy_and_motion": "Se 55%, Te 41%"}, {"frequency_cm-1": 145, "symmetry": "A″", "area_percent_of_strongest": "<1", "kinetic_energy_and_motion": "Se 68%, Te 27%"}, {"frequency_cm-1": 234, "symmetry": "A″", "area_percent_of_strongest": 3, "kinetic_energy_and_motion": "Mg 84%, Te 15%"}, {"frequency_cm-1": 234, "symmetry": "A′", "area_percent_of_strongest": 4, "kinetic_energy_and_motion": "Mg 84%, Te 16%"}, {"frequency_cm-1": 240, "symmetry": "A″", "area_percent_of_strongest": "<1", "kinetic_energy_and_motion": "Mg 85%, Te 15%"}, {"frequency_cm-1": 241, "symmetry": "A′", "area_percent_of_strongest": 11, "kinetic_energy_and_motion": "Mg 85%"}, {"frequency_cm-1": 242, "symmetry": "A′", "area_percent_of_strongest": 11, "kinetic_energy_and_motion": "Mg 85%"}, {"frequency_cm-1": 244, "symmetry": "A″", "area_percent_of_strongest": 10, "kinetic_energy_and_motion": "Mg 84%"}, {"frequency_cm-1": 245, "symmetry": "A′", "area_percent_of_strongest": 4, "kinetic_energy_and_motion": "Mg 86%"}, {"frequency_cm-1": 249, "symmetry": "A″", "area_percent_of_strongest": 8, "kinetic_energy_and_motion": "Mg 82%"}, {"frequency_cm-1": 251, "symmetry": "A′", "area_percent_of_strongest": 7, "kinetic_energy_and_motion": "Mg 84%; stretches Mg–Se"}, {"frequency_cm-1": 259, "symmetry": "A′", "area_percent_of_strongest": 6, "kinetic_energy_and_motion": "Mg 85%; stretches Mg–Se"}, {"frequency_cm-1": 262, "symmetry": "A″", "area_percent_of_strongest": "<1", "kinetic_energy_and_motion": "Mg 84%; stretches Mg–Se"}, {"frequency_cm-1": 264, "symmetry": "A″", "area_percent_of_strongest": 3, "kinetic_energy_and_motion": "Mg 86%; stretches Mg–Se"}, {"frequency_cm-1": 265, "symmetry": "A′", "area_percent_of_strongest": 3, "kinetic_energy_and_motion": "Mg 79%, Se 20%; stretches Mg–Se"}, {"frequency_cm-1": 266, "symmetry": "A″", "area_percent_of_strongest": 2, "kinetic_energy_and_motion": "Mg 83%, Se 15%; stretches Mg–Se"}, {"frequency_cm-1": 268, "symmetry": "A′", "area_percent_of_strongest": 4, "kinetic_energy_and_motion": "Mg 86%; stretches Mg–Se"}, {"frequency_cm-1": 277, "symmetry": "A″", "area_percent_of_strongest": "<1", "kinetic_energy_and_motion": "Mg 98%"}, {"frequency_cm-1": 285, "symmetry": "A′", "area_percent_of_strongest": 100, "kinetic_energy_and_motion": "Mg 95%; stretches Mg–Se"}, {"frequency_cm-1": 293, "symmetry": "A″", "area_percent_of_strongest": "<1", "kinetic_energy_and_motion": "Mg 98%; stretches Mg–Se"}], "optical_modes_by_where_symmetry_allows_them": {"Raman and infrared": "16A′ + 17A″"}, "mean_electronic_permittivity": 4.79}, "structure": {"cell": {"a": 7.672, "b": 13.301, "c": 7.658, "beta": 109.33}, "sites": [["Mg", "4a", 0, 0.0735, 0], ["Mg", "4a", 0.0055, 0.239, 0.5225], ["Mg", "4a", 0.0302, 0.416, 0.023], ["Te", "4a", 0.3851, 0.0843, 0.1393], ["Te", "4a", 0.3874, 0.254, 0.6392], ["Se", "4a", 0.3868, 0.4202, 0.1406]], "relaxed_in": "r²SCAN+rVV10", "starting_structure": "a calculated one from the Alexandria database"}, "ground_state": {"method": "r²SCAN+rVV10", "program": "dft", "energy_above_hull_meV_per_atom": 18, "magnetic_order": "none"}, "notes_on_the_results": {"notes": ["Its lines under 50 cm⁻¹ aren't counted among the strongest, in the shares or in the efficiencies. They lie close to the laser's own line, and their areas go nearly as the inverse square of an unsure frequency. As calculated, and in percent of the strongest line above 50 cm⁻¹, those areas are under 1 at 43 and under 1 at 44 cm⁻¹.", "In the vibration at 285 cm⁻¹, with the largest move of an atom taken as 0.1 Å, the first-order changes of length include +0.01 to +0.11 Å for Mg–Se (2.58 to 2.60 Å long) and −0.05 to −0.03 Å for Mg–Te (2.77 to 2.79 Å long, and changing most at 2.77).", "With a least direct gap of only 2.94 eV in r²SCAN+rVV10, the Raman strengths are rough, and in our test a gap of 1.2 eV gave ZnO the wrong strongest line. They grow fast as a gap narrows, so any error in the gap shows in them, and a laser of 2.33 eV that is near the real gap, or above it, gives other strengths, by resonance.", "Polar modes are given at their transverse frequencies, with only the Raman area that is scattered within about 15 cm⁻¹ of those. Their longitudinal and oblique waves scatter at other frequencies, up to 311 cm⁻¹, and are left out of the lines, the total and the shares."]}, "run_times": {"this_property": ["r²SCAN+rVV10 finite-difference Γ-point phonons with their ground state (12 atoms, 36 k-points): 3.1 min on 16 vCPUs (Intel Xeon).", "r²SCAN DFPT permittivity and Born charges with their ground state (12 atoms, 36 k-points, further k-points of its own for the field's response): 5.5 min on 4 vCPUs (Intel Xeon Platinum 8488C).", "r²SCAN DFPT Raman tensors and χ⁽²⁾ with their ground state (12 atoms, 3×3×3 k-mesh, 5×5×5 k-mesh for the density and further k-points of its own for the field's response): 6.6 min on 16 vCPUs (Intel Xeon).", "Together these used 2.9 vCPU-hours."]}}